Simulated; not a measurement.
{"material": "amorphous Ho₀.₇Si₀.₃O₁.₆₅ on 4H-SiC", "family": "amorphous insulators on GaN and silicon carbide", "design": {"channel": "4H-SiC", "host": "Ho", "guest": "Si", "share": 0.3, "nitrogen": 0}, "what": "one cell of amorphous Ho₀.₇Si₀.₃O₁.₆₅", "formula": "Ho28O66Si12", "method": "Quenched from the melt with the learned potential PET-MAD, which also gave the vibrations, and relaxed with its cell in r²SCAN (our DFT code). The gap with vibrations is from one snapshot, so its difference from the gap at rest is noisy. A gap is at Γ. It passes over one filled level for every 20 anions, and up to as many empty ones that are spread over fewer than ten atoms. The optical permittivity is from r²SCAN in VASP.", "check_against_measurements": {"summary": "Barriers for holes were compared with 18 photoemission values from three groups, mostly of simple oxides on GaN. A change of insulator within one group's values was 0.63 eV off, against 1.03 eV for predicting no change, but among the metal oxides alone it was hardly better than predicting no change. Barriers for electrons failed the same check (1.6 eV off, no better than no change), and oxynitrides, the interface's own dipole and the other properties are unchecked.", "properties": {"barrier for holes": {"bar": "missed, with an error in a change of 0.63 eV, where 0.5 was allowed and predicting no change gives 1.03", "least_change_taken_as_resolved": "0.65 eV"}}, "failed": {"barrier for electrons": "an error in a change of 1.63 eV, against a bar of 0.50 and 1.60 for predicting no change"}}, "known_limit": "Against 12 measured cases on GaN and SiC, ten of this method's conduction edges were within about 0.8 eV, as often high as low. MgO's was about 3 eV too low, and that of an oxide of Al and Ti 1.5 eV too high. So a change in the barrier for electrons between insulators was no better than predicting none. Where our DFT code holds a lanthanide's 4f shell in the core, it uses pslibrary's PAW files with an added f projector. That projector was set by agreement with VASP, so a repeat in VASP isn't wholly independent.", "caveats": ["The learned potential treated Ho as Y. DFT has Ho with its 4f shell in the core, so the edges leave out any 4f levels.", "By our own rule, a cell is partly crystallised if its cations' strongest Bragg peak is over half a perfect crystal's. Glassy ones have 0.15 to 0.4 of it, and some lie between.", "The hybrid's gaps of these glasses can miss those of real films by about 2 eV either way. Silica's is 9.9 eV against a measured 8.9 (Afanas'ev and Stesmans, 2000), and MgO's barriers on GaN are 2.3 eV for holes and 0.1 for electrons, against a measured 1.2 and 2.8 (Supardan and colleagues, 2019)."], "quench_ps": 13.8, "partly_crystallised": false, "density_g_cm3": 6.693, "optical_permittivity_zz": 3.305, "gap_ev": {"r2scan": 4.169, "hse06": 5.197, "dielectric_dependent_pbe0": 6.408, "dielectric_dependent_pbe0_with_vibrations": 6.118}, "cations": {"Ho": {"anions_around": 6.321, "median_bond_angstrom": 2.283}, "Si": {"anions_around": 4.0, "median_bond_angstrom": 1.629}}, "largest_force_left_ev_angstrom": 0.019, "structure_from_learned_potential": {"lattice_angstrom": [[11.525, 0.0, 0.0], [0.0, 11.525, 0.0], [0.0, 0.0, 11.525]], "sites_fractional": [["O", 0.0799, 0.8068, 0.7311], ["O", 0.6513, 0.326, 0.5422], ["O", 0.8719, 0.3735, 0.79], ["O", 0.5127, 0.7736, 0.846], ["O", 0.9616, 0.3511, 0.325], ["O", 0.4339, 0.1602, 0.5969], ["Ho", 0.3165, 0.8342, 0.4337], ["Ho", 0.8071, 0.3643, 0.4278], ["Ho", 0.5038, 0.9333, 0.9665], ["Ho", 0.2592, 0.1721, 0.4875], ["Ho", 0.8337, 0.7864, 0.4062], ["Ho", 0.6759, 0.5018, 0.1794], ["Ho", 0.9768, 0.2143, 0.2025], ["O", 0.5048, 0.4491, 0.8383], ["O", 0.3361, 0.2337, 0.2961], ["O", 0.0071, 0.972, 0.6026], ["Ho", 0.3236, 0.534, 0.3993], ["O", 0.8277, 0.2001, 0.0799], ["O", 0.9937, 0.0082, 0.095], ["Ho", 0.0351, 0.4912, 0.2413], ["O", 0.8307, 0.1588, 0.3282], ["O", 0.0958, 0.2908, 0.8507], ["Si", 0.6214, 0.6213, 0.4077], ["Ho", 0.2471, 0.7198, 0.1323], ["O", 0.9628, 0.8927, 0.3102], ["O", 0.4584, 0.0212, 0.7916], ["O", 0.104, 0.576, 0.4081], ["O", 0.2971, 0.0137, 0.3883], ["O", 0.6608, 0.7361, 0.4762], ["Si", 0.207, 0.2081, 0.8189], ["Si", 0.5184, 0.1088, 0.6975], ["Ho", 0.4021, 0.0585, 0.2464], ["O", 0.309, 0.6958, 0.3018], ["Ho", 0.3957, 0.858, 0.7099], ["O", 0.5895, 0.5796, 0.0022], ["O", 0.2223, 0.4348, 0.2454], ["O", 0.1154, 0.7843, 0.5073], ["O", 0.5211, 0.1077, 0.0758], ["Ho", 0.4075, 0.6181, 0.885], ["O", 0.4652, 0.8692, 0.5442], ["O", 0.2198, 0.2258, 0.6794], ["O", 0.2402, 0.9291, 0.6156], ["Si", 0.0604, 0.649, 0.5173], ["Ho", 0.4893, 0.26, 0.962], ["O", 0.5489, 0.2267, 0.7749], ["Si", 0.9737, 0.6558, 0.0134], ["O", 0.1064, 0.591, 0.6439], ["Ho", 0.5181, 0.3133, 0.4126], ["O", 0.9811, 0.5477, 0.9201], ["O", 0.3489, 0.362, 0.5049], ["Ho", 0.8239, 0.0037, 0.6886], ["O", 0.6623, 0.3347, 0.2743], ["O", 0.9554, 0.9513, 0.8491], ["Si", 0.3344, 0.3537, 0.2182], ["O", 0.7965, 0.9398, 0.5042], ["O", 0.4433, 0.4292, 0.2644], ["O", 0.697, 0.8787, 0.2851], ["O", 0.4751, 0.8799, 0.2906], ["O", 0.6956, 0.9273, 0.9235], ["O", 0.9236, 0.6689, 0.5364], ["Ho", 0.9496, 0.0698, 0.4453], ["O", 0.2853, 0.575, 0.0133], ["O", 0.5187, 0.5397, 0.4518], ["O", 0.8662, 0.1727, 0.6017], ["O", 0.322, 0.2806, 0.8658], ["O", 0.079, 0.2004, 0.4973], ["Ho", 0.1471, 0.9411, 0.9774], ["Ho", 0.8897, 0.5523, 0.7209], ["Ho", 0.7001, 0.738, 0.9271], ["Si", 0.6263, 0.4843, 0.9032], ["O", 0.2017, 0.0827, 0.8766], ["O", 0.3443, 0.3222, 0.0811], ["Ho", 0.6868, 0.1626, 0.2153], ["Si", 0.5854, 0.8107, 0.2307], ["O", 0.2837, 0.7126, 0.7697], ["Ho", 0.8349, 0.0389, 0.9726], ["O", 0.5886, 0.6713, 0.2706], ["Ho", 0.7356, 0.272, 0.7059], ["O", 0.0421, 0.7681, 0.9426], ["O", 0.6346, 0.054, 0.64], ["O", 0.3199, 0.8615, 0.0053], ["Ho", 0.8863, 0.371, 0.9796], ["Si", 0.1101, 0.8812, 0.6154], ["O", 0.0778, 0.0793, 0.2888], ["Ho", 0.0157, 0.2865, 0.6509], ["O", 0.0528, 0.3527, 0.0878], ["O", 0.716, 0.5523, 0.8196], ["O", 0.5791, 0.8099, 0.0918], ["O", 0.8499, 0.4799, 0.1317], ["O", 0.1605, 0.8912, 0.1732], ["O", 0.8469, 0.7068, 0.0397], ["O", 0.8596, 0.7488, 0.7872], ["Si", 0.976, 0.8151, 0.824], ["O", 0.9069, 0.4244, 0.5779], ["O", 0.7386, 0.5474, 0.368], ["O", 0.2911, 0.4978, 0.7467], ["Ho", 0.1957, 0.4106, 0.9792], ["Ho", 0.6078, 0.9535, 0.459], ["Ho", 0.395, 0.3453, 0.6882], ["O", 0.6662, 0.3682, 0.9744], ["O", 0.5524, 0.1156, 0.3478], ["O", 0.3079, 0.6484, 0.5568], ["Si", 0.0468, 0.9594, 0.2208], ["O", 0.7971, 0.1351, 0.8231], ["O", 0.063, 0.6426, 0.1222], ["Si", 0.2461, 0.6125, 0.6776]]}, "structure_after_r2scan": {"lattice_angstrom": [[11.321, -0.263, 0.013], [-0.263, 11.531, -0.041], [0.013, -0.041, 11.43]], "sites_fractional": [["O", 0.073, 0.802, 0.7305], ["O", 0.6592, 0.3282, 0.5365], ["O", 0.8708, 0.3755, 0.7981], ["O", 0.5137, 0.7734, 0.8453], ["O", 0.9486, 0.3531, 0.3188], ["O", 0.4374, 0.1637, 0.5916], ["Ho", 0.3154, 0.8306, 0.4357], ["Ho", 0.806, 0.4012, 0.4279], ["Ho", 0.5071, 0.9347, 0.9653], ["Ho", 0.2581, 0.1721, 0.4797], ["Ho", 0.8357, 0.7896, 0.4072], ["Ho", 0.67, 0.5043, 0.18], ["Ho", 0.9801, 0.214, 0.2026], ["O", 0.4964, 0.4476, 0.8437], ["O", 0.3411, 0.2258, 0.2916], ["O", 0.0131, 0.9696, 0.596], ["Ho", 0.3285, 0.5292, 0.3984], ["O", 0.8308, 0.205, 0.0768], ["O", 0.0026, 0.0123, 0.097], ["Ho", 0.0415, 0.4896, 0.236], ["O", 0.8351, 0.1337, 0.31], ["O", 0.0967, 0.2829, 0.8441], ["Si", 0.6165, 0.6298, 0.4072], ["Ho", 0.2476, 0.7238, 0.1328], ["O", 0.9723, 0.8963, 0.3141], ["O", 0.4619, 0.0221, 0.7891], ["O", 0.0951, 0.5657, 0.4096], ["O", 0.2968, 0.0083, 0.3921], ["O", 0.6561, 0.7451, 0.4771], ["Si", 0.2063, 0.2007, 0.8123], ["Si", 0.5211, 0.1123, 0.6927], ["Ho", 0.399, 0.0496, 0.2454], ["O", 0.3035, 0.6899, 0.3025], ["Ho", 0.3979, 0.8547, 0.7106], ["O", 0.5836, 0.5825, 0.007], ["O", 0.2246, 0.4219, 0.2526], ["O", 0.1135, 0.7762, 0.5065], ["O", 0.5193, 0.106, 0.0741], ["Ho", 0.4048, 0.6172, 0.8862], ["O", 0.4671, 0.8696, 0.5442], ["O", 0.2225, 0.2202, 0.6727], ["O", 0.2448, 0.9197, 0.6179], ["Si", 0.053, 0.641, 0.5178], ["Ho", 0.4887, 0.2544, 0.9594], ["O", 0.5541, 0.232, 0.7712], ["Si", 0.9656, 0.6609, 0.0215], ["O", 0.099, 0.5841, 0.6459], ["Ho", 0.5209, 0.3046, 0.4117], ["O", 0.9716, 0.556, 0.9239], ["O", 0.351, 0.358, 0.5013], ["Ho", 0.8271, 0.0046, 0.6889], ["O", 0.6692, 0.339, 0.2792], ["O", 0.9555, 0.9543, 0.846], ["Si", 0.338, 0.3475, 0.2175], ["O", 0.7986, 0.942, 0.5044], ["O", 0.4519, 0.4254, 0.2622], ["O", 0.6993, 0.8735, 0.2844], ["O", 0.4733, 0.8784, 0.2921], ["O", 0.6991, 0.9282, 0.9295], ["O", 0.9147, 0.6618, 0.5367], ["Ho", 0.9509, 0.0744, 0.4447], ["O", 0.2799, 0.5748, 0.0168], ["O", 0.5199, 0.5387, 0.4563], ["O", 0.8786, 0.1685, 0.6064], ["O", 0.3237, 0.2755, 0.8617], ["O", 0.0801, 0.2148, 0.4902], ["Ho", 0.1503, 0.94, 0.9801], ["Ho", 0.8893, 0.5524, 0.7332], ["Ho", 0.6965, 0.74, 0.93], ["Si", 0.6197, 0.4851, 0.9101], ["O", 0.2008, 0.076, 0.8699], ["O", 0.3439, 0.3198, 0.0779], ["Ho", 0.6878, 0.1696, 0.2119], ["Si", 0.5815, 0.8089, 0.2297], ["O", 0.2816, 0.7068, 0.7714], ["Ho", 0.841, 0.0445, 0.9714], ["O", 0.576, 0.6699, 0.2699], ["Ho", 0.746, 0.2697, 0.698], ["O", 0.0354, 0.7752, 0.9473], ["O", 0.6391, 0.0611, 0.6347], ["O", 0.3212, 0.862, 0.0025], ["Ho", 0.8811, 0.3756, 0.9867], ["Si", 0.1094, 0.8757, 0.614], ["O", 0.0891, 0.0897, 0.2914], ["Ho", 0.0241, 0.2947, 0.6466], ["O", 0.0537, 0.3578, 0.0829], ["O", 0.714, 0.5506, 0.8259], ["O", 0.5706, 0.8092, 0.0903], ["O", 0.8497, 0.4874, 0.1362], ["O", 0.1743, 0.9032, 0.1762], ["O", 0.8384, 0.7099, 0.0493], ["O", 0.8502, 0.7485, 0.7921], ["Si", 0.9706, 0.8174, 0.826], ["O", 0.9023, 0.4222, 0.5875], ["O", 0.7396, 0.5681, 0.3629], ["O", 0.2851, 0.4908, 0.7478], ["Ho", 0.2027, 0.4032, 0.9726], ["Ho", 0.6111, 0.9552, 0.4543], ["Ho", 0.3974, 0.3436, 0.6859], ["O", 0.6564, 0.3731, 0.9882], ["O", 0.5534, 0.1145, 0.3444], ["O", 0.3064, 0.6401, 0.5568], ["Si", 0.0575, 0.9671, 0.2243], ["O", 0.7964, 0.1347, 0.8226], ["O", 0.0592, 0.6519, 0.129], ["Si", 0.2426, 0.6052, 0.6785]]}, "run_times": ["r²SCAN and HSE06 on the channel's crystal in our DFT code (8 atoms): 8 s on 16 vCPUs (Intel Xeon).", "melt, quench and vibrations of the glass with PET-MAD, 6 runs (106 atoms): 1,112 to 1,254 s each on 4 vCPUs (Intel Xeon).", "r²SCAN relaxation of the glass in our DFT code, 6 runs (106 atoms): 149 to 570 s each on 16 vCPUs (Intel Xeon).", "levels of the glass in our DFT code, once with HSE06 and twice with dielectric-dependent PBE0, 6 runs (106 atoms): 219 to 555 s each on 16 vCPUs (AMD EPYC, Intel Xeon).", "melt and quench of the insulator on the channel with PET-MAD, 10 runs (278 atoms): 592 to 1,473 s each on 16 vCPUs (AMD EPYC, Intel Xeon).", "r²SCAN relaxation of the stack in our DFT code, 10 runs (374 atoms): 213 to 825 s each on 16 vCPUs (AMD EPYC, Intel Xeon)."]}